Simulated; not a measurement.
{"formula": "ZnWN2", "space_group": "P6_3/mmc", "property": "point defect", "of": {"defect": "Al on Zn's site"}, "method": {"name": "HSE06 supercell at one k-point, with the atoms held where r²SCAN left them after a search in PBEsol, and corrected for its size", "program": "VASP 6.6.1, with our DFT code for the band gap and the permittivities, and pydefect 0.10.1 for the correction"}, "notes": ["Charges from +1 to −1 were calculated, in a supercell of 96 atoms whose images lie 10.1 Å apart. There, at one mean-value k-point, away from Γ, VASP relaxed nine defect structures with PBEsol, and then, with r²SCAN, the best at each charge that the defect held. A relaxation stops, often at its first step in the second functional, once it is predicted to gain under 4 meV more in the first or 8 meV in the second, and that gain is counted. One that runs out of steps may have up to 50 meV left. The size correction (after Kumagai and Oba) uses a static permittivity of 18 to 36 by axis.", "Only the nearest neighbours are listed, so longer bonds may be left out.", "A shallow level's depth isn't the hybrid's own, since the model takes its mass and permittivity from the study in r²SCAN."], "caution": "Some of these results are doubtful; see the notes after them.", "values": {"host_band_gap_eV": 0.96, "stable_charges": [1, 0], "further_charges_may_be_stable": true, "transition_levels": [{"charges": "+1/0", "above_valence_band_eV": 0.96, "below_conduction_band_eV": 0.0, "kind": "shallow donor"}]}, "structure": {"cell": {"a": 2.904, "c": 10.768}, "sites": [["Zn", "2a", 0, 0, 0], ["W", "2c", "1/3", "2/3", 0.25], ["N", "4f", "1/3", "2/3", 0.6294]], "relaxed_in": "r²SCAN", "starting_structure": "a calculated one from the Open Quantum Materials Database"}, "ground_state": {"method": "r²SCAN", "program": "our DFT code", "energy_above_hull_meV_per_atom": 35, "magnetic_order": "none"}, "notes_on_the_results": {"notes": ["VASP then ran HSE06 on two of the defect's structures and on the perfect cell, with the atoms held. Those are the states that were stable in r²SCAN or might become so, and the hybrid hasn't tested any other charge. The valence-band top is the perfect cell's highest level, moved by r²SCAN's step from its k-point to the true top, and the gap of 1.0 eV is HSE06's by our DFT code. These values leave out spin–orbit coupling, which hardly changes the ground state's gap.", "As the Fermi level rises through the gap, the defect's charge goes from +1 to 0. (+1/0) is shallow: no deeper state of its electron was found, and a hydrogen-like model with a calculated band mass of 0.47 free-electron masses binds it by under 0.01 eV. No negative state was found to be stable in the gap.", "Counting from the valence-band top, the study from r²SCAN's energies, in the same gap, has (+1/0) shallow, under 0.01 eV from the conduction-band bottom by a hydrogen-like model.", "At a charge of +1, it has 6 N at 2.08 Å, where Zn had 6 N at 2.18 Å.", "In HSE06 some of the charge is in a band at a charge of 0, so that state is left out.", "At a charge of −1 the extra electrons spread widely from each of the search's usual starting structures that settled in PBEsol, whose conduction band lies too low. So three distorted starting structures were relaxed again at a k-point where that band lies 0.67 eV higher. None gave a settled structure with those electrons localised in the gap. A DX centre isn't ruled out.", "These further numbers aren't settled. A state at a charge of 0 isn't counted, since some of the charge is in a band. If it is counted, then by HSE06's own states, at +1 and 0, (+1/0) lies 0.21 eV inside the conduction band. The energy of so spread an electron depends on the cell. At its one k-point, the perfect crystal's lowest empty level lies 0.43 eV above the conduction-band bottom, and the electron gains up to 0.14 eV by exchange with itself.", "The remaining notes are on the crystal's structure and ground state.", "Another structure of this formula, one built by analogy with a form of ZnMoN₂, in space group P6_3mc, lies 24 meV per atom below the crystal.", "In r²SCAN, a gap as narrow as this crystal's is often half the real one, or less."], "on_the_method": {"known_error": "Twenty donors' levels were 0.13 eV from measured ones on average, but the eight deeper than 0.1 eV were 0.3 off and the worst 1.2."}}, "run_times": {"this_property": ["Our DFT code, r²SCAN single point (8 atoms, 192 k-points): 8 s on 4 vCPUs (Intel Xeon Platinum 8375C).", "Our DFT code, HSE06 single point with band energies (8 atoms, 243 k-points, bands at 2 k-points): 37 s on 16 vCPUs (AMD EPYC).", "Our DFT code, HSE06 single point (8 atoms, 243 k-points): 33 s on 16 vCPUs (Intel Xeon).", "Our DFT code, r²SCAN single point with band energies (8 atoms, 300 k-points, bands at 4 k-points): 6 s on 4 vCPUs (AMD EPYC).", "Our DFT code, r²SCAN DFPT Γ-point phonons, permittivity and Born charges with their ground state (8 atoms, 243 k-points, further k-points of its own for the field's response): 15 s on 16 vCPUs (AMD EPYC).", "pydefect, finite-size charge corrections, 9 runs: 2 to 3 s each on 4 vCPUs, summing to 19 s.", "Its runs, timed or not, include those on the perfect crystal, and the semilocal search for the defect's structures."]}}